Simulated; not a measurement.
{"material": "amorphous La₀.₈Sn₀.₂O₁.₆ on GaN", "family": "amorphous insulators on GaN and silicon carbide", "design": {"channel": "GaN", "host": "La", "guest": "Sn", "share": 0.2, "nitrogen": 0}, "what": "one cell of amorphous La₀.₈Sn₀.₂O₁.₆", "formula": "La28Sn7O56", "method": "Quenched from the melt with the learned potential PET-MAD, which also gave the vibrations, and relaxed with its cell in r²SCAN (our DFT code). The gap with vibrations is from one snapshot, so its difference from the gap at rest is noisy. A gap is at Γ. It passes over one filled level for every 20 anions, and up to as many empty ones that are spread over fewer than ten atoms. The optical permittivity is from r²SCAN in VASP.", "check_against_measurements": {"summary": "Barriers for holes were compared with 18 photoemission values from three groups, mostly of simple oxides on GaN. A change of insulator within one group's values was 0.63 eV off, against 1.03 eV for predicting no change, but among the metal oxides alone it was hardly better than predicting no change. Barriers for electrons failed the same check (1.6 eV off, no better than no change), and oxynitrides, the interface's own dipole and the other properties are unchecked.", "properties": {"barrier for holes": {"bar": "missed, with an error in a change of 0.63 eV, where 0.5 was allowed and predicting no change gives 1.03", "least_change_taken_as_resolved": "0.65 eV"}}, "failed": {"barrier for electrons": "an error in a change of 1.63 eV, against a bar of 0.50 and 1.60 for predicting no change"}}, "known_limit": "Against 12 measured cases on GaN and SiC, ten of this method's conduction edges were within about 0.8 eV, as often high as low. MgO's was about 3 eV too low, and that of an oxide of Al and Ti 1.5 eV too high. So a change in the barrier for electrons between insulators was no better than predicting none.", "caveats": ["By our own rule, a cell is partly crystallised if its cations' strongest Bragg peak is over half a perfect crystal's. Glassy ones have 0.15 to 0.4 of it, and some lie between.", "The hybrid's gaps of these glasses can miss those of real films by about 2 eV either way. Silica's is 9.9 eV against a measured 8.9 (Afanas'ev and Stesmans, 2000), and MgO's barriers on GaN are 2.3 eV for holes and 0.1 for electrons, against a measured 1.2 and 2.8 (Supardan and colleagues, 2019)."], "quench_ps": 13.8, "partly_crystallised": true, "density_g_cm3": 6.203, "optical_permittivity_zz": 4.181, "gap_ev": {"r2scan": 3.356, "hse06": 4.329, "dielectric_dependent_pbe0": 4.97, "dielectric_dependent_pbe0_with_vibrations": 4.86}, "cations": {"La": {"anions_around": 6.714, "median_bond_angstrom": 2.474}, "Sn": {"anions_around": 5.286, "median_bond_angstrom": 2.044}}, "largest_force_left_ev_angstrom": 0.245, "structure_from_learned_potential": {"lattice_angstrom": [[11.506, 0.0, 0.0], [0.0, 11.506, 0.0], [0.0, 0.0, 11.506]], "sites_fractional": [["O", 0.251, 0.7752, 0.7129], ["O", 0.4761, 0.9282, 0.5674], ["O", 0.6488, 0.7533, 0.6272], ["La", 0.6458, 0.1701, 0.9367], ["O", 0.6392, 0.0498, 0.7694], ["La", 0.9721, 0.3958, 0.5084], ["La", 0.9412, 0.0548, 0.9953], ["La", 0.2783, 0.8736, 0.5414], ["O", 0.326, 0.3205, 0.7166], ["O", 0.045, 0.7652, 0.0926], ["O", 0.7871, 0.7951, 0.3829], ["O", 0.344, 0.7277, 0.4262], ["O", 0.8482, 0.2812, 0.3858], ["La", 0.1252, 0.2456, 0.1787], ["La", 0.6612, 0.9296, 0.4802], ["O", 0.1336, 0.6985, 0.3168], ["O", 0.4656, 0.8448, 0.8996], ["O", 0.853, 0.9828, 0.5973], ["O", 0.8458, 0.1866, 0.872], ["La", 0.5619, 0.9276, 0.1345], ["La", 0.868, 0.6928, 0.9924], ["O", 0.2438, 0.6023, 0.8911], ["O", 0.4433, 0.2859, 0.504], ["Sn", 0.7173, 0.6992, 0.2564], ["O", 0.8524, 0.8744, 0.8676], ["O", 0.9559, 0.0317, 0.2472], ["O", 0.1153, 0.3794, 0.857], ["La", 0.8339, 0.4246, 0.2106], ["O", 0.5646, 0.2766, 0.7409], ["O", 0.4879, 0.5741, 0.0793], ["La", 0.3093, 0.9712, 0.9527], ["O", 0.6419, 0.2967, 0.246], ["O", 0.2709, 0.3396, 0.0515], ["O", 0.4689, 0.0907, 0.011], ["O", 0.8528, 0.5587, 0.5038], ["La", 0.0015, 0.0702, 0.4464], ["Sn", 0.2818, 0.2272, 0.4387], ["O", 0.5546, 0.7663, 0.2924], ["O", 0.6327, 0.0085, 0.2943], ["O", 0.1686, 0.128, 0.3375], ["La", 0.3725, 0.6948, 0.2096], ["Sn", 0.599, 0.515, 0.9607], ["O", 0.332, 0.8844, 0.1471], ["O", 0.3787, 0.556, 0.6077], ["La", 0.1068, 0.6245, 0.7345], ["La", 0.4704, 0.1157, 0.6464], ["Sn", 0.1852, 0.4784, 0.9907], ["O", 0.9828, 0.7674, 0.6541], ["O", 0.9248, 0.2524, 0.1031], ["Sn", 0.9455, 0.915, 0.7265], ["La", 0.7655, 0.5778, 0.6778], ["La", 0.5253, 0.6495, 0.4727], ["O", 0.0543, 0.0214, 0.8029], ["La", 0.9678, 0.7198, 0.451], ["La", 0.6445, 0.8547, 0.8042], ["La", 0.3898, 0.2789, 0.9018], ["O", 0.1743, 0.338, 0.5166], ["O", 0.2267, 0.558, 0.144], ["La", 0.6456, 0.33, 0.4412], ["O", 0.734, 0.0449, 0.0621], ["La", 0.912, 0.3863, 0.8943], ["La", 0.7901, 0.1806, 0.6729], ["O", 0.6781, 0.5367, 0.3036], ["Sn", 0.4642, 0.4097, 0.6623], ["La", 0.4632, 0.3928, 0.1943], ["La", 0.7766, 0.1327, 0.2423], ["La", 0.1575, 0.2081, 0.7136], ["O", 0.7659, 0.4878, 0.014], ["O", 0.9873, 0.1986, 0.6019], ["O", 0.6569, 0.1404, 0.5212], ["La", 0.2444, 0.5229, 0.4252], ["O", 0.6038, 0.4789, 0.5793], ["La", 0.1293, 0.9107, 0.2212], ["O", 0.2973, 0.3211, 0.2948], ["O", 0.0925, 0.5738, 0.5465], ["O", 0.0931, 0.9001, 0.4409], ["O", 0.0356, 0.4566, 0.2932], ["La", 0.403, 0.6768, 0.7996], ["O", 0.9234, 0.5871, 0.8237], ["O", 0.5595, 0.3472, 0.0047], ["O", 0.8428, 0.3813, 0.6933], ["O", 0.6565, 0.6489, 0.8624], ["O", 0.1373, 0.0655, 0.068], ["O", 0.7096, 0.7761, 0.1004], ["O", 0.4764, 0.4839, 0.8302], ["Sn", 0.0604, 0.608, 0.1903], ["O", 0.881, 0.63, 0.2085], ["O", 0.4287, 0.5288, 0.3342], ["O", 0.2683, 0.1, 0.5592], ["O", 0.319, 0.1071, 0.8102], ["O", 0.0185, 0.5069, 0.0455]]}, "structure_after_r2scan": {"lattice_angstrom": [[10.758, 0.195, -0.02], [0.195, 11.399, 0.009], [-0.02, 0.009, 12.263]], "sites_fractional": [["O", 0.242, 0.7098, 0.651], ["O", 0.4414, 0.9048, 0.5738], ["O", 0.629, 0.7158, 0.6364], ["La", 0.6428, 0.1775, 0.9596], ["O", 0.6418, 0.0527, 0.8067], ["La", 0.9491, 0.3845, 0.4874], ["La", 0.959, 0.0291, 0.9461], ["La", 0.2798, 0.8189, 0.4903], ["O", 0.2881, 0.381, 0.7174], ["O", 0.0449, 0.8095, 0.085], ["O", 0.8149, 0.825, 0.388], ["O", 0.3692, 0.6588, 0.3897], ["O", 0.8006, 0.3249, 0.3474], ["La", 0.1273, 0.2499, 0.1827], ["La", 0.6439, 0.9246, 0.4918], ["O", 0.1087, 0.7729, 0.3239], ["O", 0.4362, 0.8857, 0.8153], ["O", 0.8065, 0.9546, 0.6351], ["O", 0.8713, 0.2039, 0.8568], ["La", 0.5165, 0.0255, 0.2014], ["La", 0.8643, 0.7014, 0.9843], ["O", 0.2738, 0.6011, 0.8871], ["O", 0.3976, 0.2853, 0.5211], ["Sn", 0.7177, 0.7781, 0.2582], ["O", 0.8799, 0.8566, 0.8522], ["O", 0.017, 0.0931, 0.2773], ["O", 0.1341, 0.3978, 0.905], ["La", 0.8245, 0.4786, 0.2166], ["O", 0.5139, 0.247, 0.7639], ["O", 0.4827, 0.5721, 0.0739], ["La", 0.3191, 0.9757, 0.955], ["O", 0.6184, 0.2244, 0.1623], ["O", 0.2722, 0.3761, 0.0892], ["O", 0.4519, 0.1066, 0.0187], ["O", 0.8112, 0.5539, 0.5049], ["La", 0.0216, 0.0474, 0.4658], ["Sn", 0.29, 0.1722, 0.4326], ["O", 0.5513, 0.8318, 0.34], ["O", 0.6711, 0.0661, 0.3424], ["O", 0.2368, 0.0082, 0.3848], ["La", 0.4333, 0.7122, 0.2053], ["Sn", 0.5899, 0.5302, 0.949], ["O", 0.3507, 0.9004, 0.1425], ["O", 0.4316, 0.5319, 0.5823], ["La", 0.1139, 0.5479, 0.7278], ["La", 0.4206, 0.0686, 0.6858], ["Sn", 0.203, 0.5275, 0.017], ["O", 0.9402, 0.7042, 0.6642], ["O", 0.9371, 0.3063, 0.1246], ["Sn", 0.9617, 0.8747, 0.696], ["La", 0.7714, 0.561, 0.6992], ["La", 0.5897, 0.5925, 0.4586], ["O", 0.0457, 0.0105, 0.7617], ["La", 0.9683, 0.6927, 0.4655], ["La", 0.6626, 0.8598, 0.7852], ["La", 0.3414, 0.3041, 0.8934], ["O", 0.1589, 0.2917, 0.3826], ["O", 0.2358, 0.6209, 0.1552], ["La", 0.5974, 0.256, 0.4212], ["O", 0.7918, 0.0612, 0.0532], ["La", 0.9253, 0.3875, 0.9356], ["La", 0.7466, 0.1741, 0.684], ["O", 0.6505, 0.615, 0.273], ["Sn", 0.4733, 0.3827, 0.6635], ["La", 0.4744, 0.3751, 0.17], ["La", 0.815, 0.1512, 0.2223], ["La", 0.0945, 0.2134, 0.7167], ["O", 0.7549, 0.4949, 0.0248], ["O", 0.9374, 0.1905, 0.5716], ["O", 0.5962, 0.1103, 0.566], ["La", 0.2879, 0.4785, 0.4422], ["O", 0.6487, 0.3697, 0.5939], ["La", 0.1461, 0.9367, 0.2061], ["O", 0.4038, 0.186, 0.3027], ["O", 0.1027, 0.5259, 0.5289], ["O", 0.0573, 0.8732, 0.5493], ["O", 0.0074, 0.5356, 0.3049], ["La", 0.416, 0.6862, 0.742], ["O", 0.9183, 0.5705, 0.8482], ["O", 0.5333, 0.3637, 0.9765], ["O", 0.9667, 0.3985, 0.6894], ["O", 0.6597, 0.6812, 0.888], ["O", 0.1374, 0.0802, 0.0579], ["O", 0.6358, 0.8491, 0.1306], ["O", 0.5519, 0.5023, 0.7864], ["Sn", 0.0567, 0.6673, 0.1982], ["O", 0.863, 0.6911, 0.1856], ["O", 0.4975, 0.4335, 0.3522], ["O", 0.2111, 0.1233, 0.5763], ["O", 0.2722, 0.1295, 0.8262], ["O", 0.023, 0.5522, 0.0649]]}, "run_times": ["r²SCAN and HSE06 on the channel's crystal in our DFT code (4 atoms): 11 s on 16 vCPUs (Intel Xeon).", "melt, quench and vibrations of the glass with PET-MAD, 6 runs (91 atoms): 1,310 to 1,636 s each on 4 vCPUs (AMD EPYC).", "r²SCAN relaxation of the glass in our DFT code, 6 runs (91 atoms): 396 to 929 s each on 16 vCPUs (Intel Xeon).", "levels of the glass in our DFT code, once with HSE06 and twice with dielectric-dependent PBE0, 6 runs (91 atoms): 290 to 1,377 s each on 16 vCPUs (Intel Xeon).", "melt and quench of the insulator on the channel with PET-MAD, 10 runs (281 atoms): 1,137 to 1,614 s each on 16 vCPUs (AMD EPYC).", "r²SCAN relaxation of the stack in our DFT code, 10 runs (371 atoms): 678 to 2,433 s each on 16 vCPUs (AMD EPYC, Intel Xeon)."]}